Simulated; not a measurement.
{"formula": "LaMgIr4", "space_group": "F-43m", "property": "electric field gradients and quadrupole couplings", "method": {"name": "r²SCAN", "program": "dft", "known_error": "These runs use's own PAW data, which differ from the ground state's."}, "notes": ["The gradients are for atoms at rest. Vzz is the tensor's principal value of largest size. A coupling is the size of eQVzz/h, for the isotope's tabulated quadrupole moment Q (Stone, IAEA, INDC(NDS)-0833, 2021).", "Spin–orbit coupling is left out, which can move the gradients at and beside Ir. In our tests it moved some heavy elements' by next to nothing, and Bi's in Bi₂Se₃ by over half."], "values": {"sites": {"La": {"Vzz_1e21_V_per_m2": 0.0}, "Mg": {"Vzz_1e21_V_per_m2": 0.0}, "Ir": {"Vzz_1e21_V_per_m2": -22.0, "asymmetry": 0.0, "Vzz_axis": "along ⟨111⟩", "isotope": "191Ir", "quadrupole_coupling_size_MHz": 435, "highest_NQR_line_MHz": 218}}}, "structure": {"cell": {"a": 7.545}, "sites": [["La", "4a", 0, 0, 0], ["Mg", "4c", 0.25, 0.25, 0.25], ["Ir", "16e", 0.6244, 0.6244, 0.6244]], "relaxed_in": "r²SCAN", "starting_structure": "a calculated one from the Alexandria database"}, "ground_state": {"method": "r²SCAN", "program": "dft", "energy_above_hull_meV_per_atom": 73, "magnetic_order": "none"}, "notes_on_the_results": {"notes": ["Among the atoms of Ir, Vzz lies along 4 different directions.", "By Löwdin's projections in the DFT code, Ir's d orbitals hold 8.03 electrons, and dxy + dx²−y² − (dxz + dyz)/2 − dz² is +0.33, with z along the axis of Vzz. These counts move charge from anions to cations, so they compare only between sites with like neighbours, and to about 0.03 electron. A positive imbalance makes Vzz more positive, but uneven p orbitals, which aren't counted, often outweigh it.", "The gradient at Ir is less sure than the known error says."]}, "run_times": {"this_property": ["r²SCAN single point with electric field gradients (6 atoms, 15×15×15 k-mesh): 32 s on 4 vCPUs (Intel Xeon).", "r²SCAN single point with electric field gradients on a coarser k-mesh as a check (6 atoms, 12×12×12 k-mesh): 35 s on 4 vCPUs (Intel Xeon).", "r²SCAN single point (6 atoms, 9×9×9 k-mesh): 10 s on 4 vCPUs (AMD EPYC).", "Together these used 5.1 vCPU-minutes."]}}